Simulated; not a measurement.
{"formula": "Na2BiAsTe4", "space_group": "P2/m", "property": "orbital make-up of the electronic states", "method": {"name": "r²SCAN+rVV10, with Löwdin's projections of the states", "program": "our DFT code", "known_error": "In our tests on 61 crystals, our DFT code and VASP agreed within 0.05 eV on a centre and 1 point on a share nine times in ten, but another choice of orbitals often changes a share by 10 to 60% of itself, and typically moves a centre by 0.1 eV, or by 0.3 for an early metal's d and 0.7 for a metal's p."}, "notes": ["Our DFT code projects the states on free atoms' orbitals, made orthogonal by Löwdin's method, and our own script averages over energy, so counts and shares are approximate.", "A shell's centre is the mean energy of the middle 80% of its filled states, over all its element's atoms, and its marks are the means around their 10% and 90% points. Its count includes its share of the bonds, so a formally empty shell has one too.", "Energies are from the valence-band top, and states are counted down to −17 eV. A shell may have gaps between its marks, so its centre is a mean and needn't be a level. Weight in a distant band can pull a mark far out, and the centre too.", "The shares of the highest filled and the lowest empty state are means over any states that are degenerate with them. Those within 0.3 eV can differ, since a flatter band nearby can outweigh that state.", "The rest of the states lies in shells that aren't named, such as most elements' outer s, or in no orbital, as between the atoms. Most metals' empty p shells aren't projected on, so their neighbours' counts and shares take in part of that weight.", "These states are calculated without spin–orbit coupling, which would split Bi 6p and Te 5p.", "The remaining notes are on the crystal's structure and ground state.", "Without spin–orbit coupling, the gap in r²SCAN+rVV10 of a compound of Pb, Bi or Po can be far wider than the real one, as it is in PbTe and Bi₂Te₃.", "With spin–orbit coupling a gap in r²SCAN+rVV10 is usually too narrow, so it needn't be nearer the real one than the gap without."], "values": {"filled_shells": {"Bi 6s": {"electrons_per_atom": 2.0, "centre_eV": -10.3, "lower_mark_eV": -12.5, "upper_mark_eV": -3.5}, "Bi 6p": {"electrons_per_atom": 2.5, "centre_eV": -3.48, "lower_mark_eV": -9.1, "upper_mark_eV": -1.7}, "As 4s": {"electrons_per_atom": 2.0, "centre_eV": -10.2, "lower_mark_eV": -12.8, "upper_mark_eV": -2.7}, "As 4p": {"electrons_per_atom": 2.9, "centre_eV": -3.64, "lower_mark_eV": -8.3, "upper_mark_eV": -2.0}, "Te 5s": {"electrons_per_atom": 1.8, "centre_eV": -10.35, "lower_mark_eV": -12.1, "upper_mark_eV": -7.7}, "Te 5p": {"electrons_per_atom": 4.6, "centre_eV": -1.82, "lower_mark_eV": -4.3, "upper_mark_eV": -0.4}}, "shares_within_0.3_eV_of_the_valence_band_top_percent": {"Te 5p": 87, "Bi 6s": 7, "As 4s": 3, "As 4p": 1, "the rest": 2}, "shares_within_0.3_eV_of_the_conduction_band_bottom_percent": {"As 4p": 46, "Te 5p": 20, "Te 5s": 14, "Bi 6p": 7, "the rest": 13}, "shares_of_the_highest_filled_state_percent": {"Te 5p": 87, "Bi 6s": 11, "the rest": 2}, "shares_of_the_lowest_empty_state_percent": {"As 4p": 50, "Te 5s": 18, "Te 5p": 9, "Bi 6p": 8, "the rest": 15}}, "structure": {"cell": {"a": 7.52, "b": 4.314, "c": 7.888, "beta": 108.33}, "sites": [["Na", "1a", 0, 0, 0], ["Na", "1e", 0.5, 0.5, 0], ["Bi", "1f", 0, 0.5, 0.5], ["As", "1g", 0.5, 0, 0.5], ["Te", "2m", 0.2628, 0, 0.7333], ["Te", "2n", 0.2768, 0.5, 0.2778]], "relaxed_in": "r²SCAN+rVV10", "starting_structure": "a calculated one from the Alexandria database"}, "ground_state": {"method": "r²SCAN+rVV10", "program": "our DFT code", "energy_above_hull_meV_per_atom": 38, "magnetic_order": "none"}, "run_times": {"this_property": ["Our DFT code, r²SCAN+rVV10 single point with density of states (8 atoms, 96 k-points, 832-point k-mesh for the density of states): 35 s on 16 vCPUs (Intel Xeon)."]}}